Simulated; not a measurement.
{"what": "Modifying a surface, as before an etch: added H, on bare Au(100)", "coverage": "24 H atoms in the cell, which is 17.8 per nm², or 3/2 for each (1×1) cell of the unreconstructed face", "series": "The coverage changes, through 1, 4, 8, 12, 16, 24 and 32 in the cell.", "method": "Plane-wave PAW DFT in our DFT code, with a smooth cutoff centred on 570 eV, a Γ-centred 3×3 mesh, a dipole correction, and Gaussian smearing of 0.2 eV, extrapolated to zero. Slabs and gases were relaxed in r²SCAN+rVV10. RPBE and rev-vdW-DF2 are single points on the r²SCAN+rVV10 structures and lattice, and of those only rev-vdW-DF2 has dispersion. The cell keeps the untreated lattice, so a modified layer can be strained. Energies have no zero-point, thermal or spin–orbit terms, and none is a barrier. Each slab's energy had a search for lower electronic states, spin-polarised ones included. Each gas is the lowest of a few shapes, in each functional's own lowest spin, which needn't be the measured ground state.", "starting_surface": "Au₈₀, over 134.5 Å². The slab was cut from the bulk crystal, with 5 atomic layers. The lowest 2 are held at the bulk's places. It lacks any reconstruction that needs a larger cell or another number of atoms, which the real clean face can have.", "search": "Basin hopping with short anneals, on the learned potentials PET-MAD-XS and PET-MAD-S (1.6), which have no spin, tried 25,601 structures, with the added atoms on the surface, in its bonds and beneath it. From the lowest, 200 more were tried on another learned potential. In at least one round the lowest there didn't count, as part of its layer had come off or stood too high. The lowest structures on like materials and with other added elements were also tried here, first on a learned potential. The surface's own atoms could move, but none was added or lost. A structure didn't count if a molecule had come off (but for a hydride that hydrogen bonds hold), if two like added atoms had bonded, if one lay among the held atoms, or if it stood over 6 Å above the starting top. DFT calculated 20 of them and relaxed 11, with PET-MAD-S choosing the optimiser's steps. DFT ranked them without spin, apart from the few that had a search for lower states. The lowest in this cell needn't be the real surface's form, nor one that it can reach.", "known_errors": "This kind's check against measurements passed for structures, and missed for energies and levels. In r²SCAN+rVV10, 25 bond lengths of adatoms on metals, Si and Ge were off by a mean 1.3% (0.03 Å), and the commonest site was right in all 30 layers, though for I on Ni(100) the lowest structure was a rebuilt one, and not the measured overlayer. It overbound H, O, Cl and I on metals by a mean 12% of the bond to the free atom (0.41 eV in 14 cases, against a mark of 8%), and by 28% in the four with a halogen. On those 14, rev-vdW-DF2 erred by 12% and RPBE by 5%. They take the lowest calculated coverage, which can be below the measured one. In r²SCAN+rVV10, eight changes of a work function, ionisation energy or electron affinity were off by a mean 38% (0.51 eV, against a mark of 25%), and 11 of 12 measured signs were right. The largest error was 87% (2.6 eV), for O on diamond, where the search found a rebuilt layer that the real surface needn't have. Against nine measured enthalpies of reactions among main-group gases, the bare electronic energies were off by a mean 2% (0.16 eV) in r²SCAN+rVV10, 8% in RPBE, 5% in rev-vdW-DF2 and 2% in HSE06. Against four of tungsten's fluorides, which also lack spin–orbit coupling, r²SCAN+rVV10 overbound by a mean 7% (0.9 eV). Removal energies haven't been checked against measurements, and aren't etch rates. They can jump by several eV between coverages, with how well the hole heals. Of about 1,600 whose remaining atoms another calculation also reached, a fifth were over 10% lower with the rest in its lowest known form. RPBE's removal energies can be far below the others'. In one test each on Si, TiN and HfO₂, relaxing the slabs in RPBE at its own volume raised them by 1, 5 and 19% (up to 0.65 eV), which closed under a fifth of that difference. A second search, twice as hard and from another seed, ended over 0.05 eV a cell above or below the first in 3 of 78 plain overlayers, and in 33 of 76 rebuilt layers. Those 33 differed by a median 3% of the mean reaction energy (0.04 eV), and four by over 10%. On the same structures and one k-point, VASP differed from our DFT code by a mean 0.7% in both 173 reaction energies (0.01 eV) and 100 removal energies (0.03 eV). Lower structures can still have been missed. A rebuilt layer's shift of levels depends on the structure that its search ended in, which all the methods share. In 76 such layers a second search moved it by a mean 22% (0.24 eV) in r²SCAN+rVV10, and by up to 2 eV, with a change of sign. It moved 78 plain overlayers' shifts by a mean 4%, and seven of those by 0.05 to 0.5 eV.", "lowest_structure_in_r²SCAN+rVV10": "Back bonds broken in the cell: 26. Added atoms that lie beneath a neighbour: 0. Atoms other than H, N, O, S and halogens that lie over 1.2 Å from the starting places that they best match: 4 Au (up to 1.4 Å).", "reaction_energies_eV (negative is downhill)": [{"reaction": "1/2 H₂(g) → H(surface)", "mean_from_the_starting_surface": {"r²SCAN+rVV10": 0.17, "RPBE": 0.35, "rev-vdW-DF2": 0.24}, "methods_on_its_sign": "they agree", "mean_from_16_to_24_in_the_cell": {"r²SCAN+rVV10": 0.41, "RPBE": 0.42, "rev-vdW-DF2": 0.42}}, {"reaction": "H(g) → H(surface)", "mean_from_the_starting_surface": {"r²SCAN+rVV10": -2.16, "RPBE": -1.94, "rev-vdW-DF2": -2.19}, "methods_on_its_sign": "they agree"}], "taking_off_an_atom": {"about": "The energy to take one atom of the surface into the gas, alone or with ligands from within 5 Å. PET-MAD-S ranked up to 12 unlike atoms that have enough within that reach, mostly with only their own and the nearest others, and DFT relaxed what the easiest of those left behind. That had no further search, so each value is an upper bound on its reaction's energy in this cell. A lone atom was taken from a modified site. Bonds and moves are net changes, since a like atom can drop into the hole. Only these products were tried.", "from_this_surface": [{"leaves_as": "Au(g)", "its_unpaired_electrons_in_r²SCAN+rVV10": 1, "energy_eV": {"r²SCAN+rVV10": 4.03, "RPBE": 2.42, "rev-vdW-DF2": 3.55}, "methods_on_the_sign": "they agree", "bonds_cut": {"Au–Au": 8, "Au–H": 1}, "atoms_tried": 8, "largest_move_of_the_rest_Å": 0.81}, {"leaves_as": "AuH(g)", "its_unpaired_electrons_in_r²SCAN+rVV10": 0, "energy_eV": {"r²SCAN+rVV10": 2.85, "RPBE": 1.39, "rev-vdW-DF2": 2.35}, "methods_on_the_sign": "they agree", "bonds_cut": {"Au–Au": 8, "Au–H": 1}, "net_bonds_gained_by_the_rest": {"Au–Au": 4}, "its_ligands": "It had 1 of its 1 ligand already.", "atoms_tried": 8, "largest_move_of_the_rest_Å": 1.07}], "from_the_starting_surface": [{"leaves_as": "Au(g)", "its_unpaired_electrons_in_r²SCAN+rVV10": 1, "energy_eV": {"r²SCAN+rVV10": 4.23, "RPBE": 2.85, "rev-vdW-DF2": 3.81}, "methods_on_the_sign": "they agree", "bonds_cut": {"Au–Au": 8}, "atoms_tried": 1, "largest_move_of_the_rest_Å": 0.12}]}, "the_modified_layer": {"about": "All in r²SCAN+rVV10, as means over each group. For the surface's own atoms, two numbers are the values before and after the modification. Bonds are judged by distance. A back bond joins two of the starting surface's atoms, other than H and terminal groups, and counts as broken once it's 25% longer or another atom has gone into it. ICOHP (more negative for a stronger covalent bond, and not a bond energy) and the bond order ICOBI come from our DFT code's own, still provisional projection, and compare only between bonds of the same elements. Bader's charges are left out where their basins are in doubt. Löwdin's depend on the projection, and show only trends.", "added_atoms": [{"atoms": "24 H, bonded to 2 Au", "height_over_those_Å": 0.74, "Bader_charge_e": -0.06, "Löwdin_charge_e": -0.24, "H–Au": {"length_Å": 1.751, "range_Å": [1.64, 1.89], "ICOHP_eV": -2.07, "ICOBI": 0.27}}], "lowest_and_highest_added_atom_over_the_starting_top_Å": [-1.0, 2.12], "mean_distance_to_the_nearest_like_added_atom_Å": {"H": 2.41}, "the_surface's_atoms": [{"atoms": "8 Au, bonded to 1 H of the added atoms", "rise_Å": -0.02, "Bader_charge_e": [0.0, 0.02], "change_of_Löwdin_charge_e": 0.14, "back_bonds_an_atom": {"before": 10.0, "kept": 9.0, "broken": 1.0}, "kept_back_bonds": {"to": "Au", "length_Å": [2.894, 2.892], "ICOHP_eV": [-0.68, -0.68], "ICOBI": [0.102, 0.098]}}, {"atoms": "2 Au, bonded to 2 H of the added atoms", "rise_Å": 0.05, "Bader_charge_e": [-0.05, 0.06], "change_of_Löwdin_charge_e": 0.25, "back_bonds_an_atom": {"before": 8.0, "kept": 8.0}, "kept_back_bonds": {"to": "Au", "length_Å": [2.891, 2.975], "ICOHP_eV": [-0.71, -0.57], "ICOBI": [0.115, 0.087]}}, {"atoms": "4 Au, bonded to 3 H of the added atoms", "rise_Å": 0.06, "Bader_charge_e": [-0.04, 0.08], "change_of_Löwdin_charge_e": 0.35, "back_bonds_an_atom": {"before": 8.0, "kept": 7.0, "broken": 1.0}, "kept_back_bonds": {"to": "Au", "length_Å": [2.89, 2.96], "ICOHP_eV": [-0.69, -0.61], "ICOBI": [0.112, 0.094]}}, {"atoms": "6 Au, bonded to 4 H of the added atoms", "rise_Å": 1.19, "Bader_charge_e": [-0.05, 0.17], "change_of_Löwdin_charge_e": 0.59, "back_bonds_an_atom": {"before": 8.0, "kept": 3.7, "broken": 4.3}, "kept_back_bonds": {"to": "Au", "length_Å": [2.898, 3.1], "ICOHP_eV": [-0.81, -0.31], "ICOBI": [0.137, 0.057]}}], "broken_back_bonds_in_the_cell": 26}, "levels_eV": {"work_function_before_and_after": {"r²SCAN+rVV10": [5.12, 4.93], "RPBE": [4.85, 4.7], "rev-vdW-DF2": [5.31, 5.03]}, "its_change": {"r²SCAN+rVV10": -0.19, "RPBE": -0.15, "rev-vdW-DF2": -0.27}}, "other_structures": {"others_that_r²SCAN+rVV10_relaxed_to_within_0.01_to_0.2_eV_a_cell": 1, "some_with_other_sites_or_bonds (which needn't be the next lowest)": [{"r²SCAN+rVV10_energy_above_this_one_eV_a_cell": 0.5, "added_atoms": "8 H bonded to 1 Au; 8 H bonded to 2 Au; 8 H bonded to 2 Au, with at least one of those over 0.6 Å above it. Broken bonds of the surface's own: 24."}, {"r²SCAN+rVV10_energy_above_this_one_eV_a_cell": 1.05, "added_atoms": "24 H bonded to 2 Au. Broken bonds of the surface's own: 0."}]}, "structure": {"about": "Relaxed in r²SCAN+rVV10, in Cartesian Å, and without its 48 deepest atoms.", "cell": [[11.597, 0.0, 0.0], [0.0, 11.597, 0.0], [0.0, 0.0, 28.0]], "added": ["H 7.25 11.21 12.30", "H 1.45 11.21 12.30", "H 1.45 8.00 11.60", "H 7.25 8.01 11.60", "H 10.15 6.48 11.58", "H 4.35 6.48 11.58", "H 5.55 1.17 11.56", "H 11.35 1.17 11.56", "H 3.14 1.17 11.56", "H 8.93 1.17 11.56", "H 11.32 9.76 11.55", "H 5.53 9.76 11.55", "H 8.97 9.76 11.55", "H 3.17 9.76 11.55", "H 2.66 4.70 11.49", "H 8.46 4.70 11.49", "H 0.23 4.70 11.48", "H 6.03 4.70 11.48", "H 10.14 3.11 11.39", "H 4.35 3.11 11.39", "H 7.24 2.75 11.09", "H 1.45 2.75 11.09", "H 1.45 11.51 9.19", "H 7.25 11.51 9.19"], "others": ["Au 7.25 9.73 11.49", "Au 1.45 9.73 11.49", "Au 1.45 1.12 11.37", "Au 7.24 1.12 11.37", "Au 10.14 4.75 11.25", "Au 4.35 4.75 11.25", "Au 10.15 1.57 10.28", "Au 4.35 1.57 10.28", "Au 10.15 10.08 10.23", "Au 4.35 10.08 10.23", "Au 1.45 4.37 10.20", "Au 7.25 4.37 10.20", "Au 4.35 7.28 10.03", "Au 10.15 7.28 10.03", "Au 1.45 7.26 10.01", "Au 7.25 7.26 10.01", "Au 8.74 0.02 8.28", "Au 2.94 0.02 8.28", "Au 11.56 0.02 8.28", "Au 5.76 0.02 8.28", "Au 2.90 2.90 8.24", "Au 8.70 2.89 8.24", "Au 5.80 2.90 8.23", "Au 11.60 2.90 8.23", "Au 2.90 5.74 8.10", "Au 8.69 5.74 8.10", "Au 5.80 5.74 8.10", "Au 0.00 5.74 8.10", "Au 11.59 8.76 8.07", "Au 5.79 8.76 8.07", "Au 8.70 8.76 8.07", "Au 2.90 8.76 8.07"]}, "run_times": ["r²SCAN+rVV10 relaxation of the starting surface in our DFT code, with other functionals' single points (80 atoms): 1,830 s on 16 vCPUs (AMD EPYC).", "r²SCAN+rVV10 relaxations of a gas in our DFT code, with other functionals' single points, 4 runs (1 to 2 atoms): 29 to 249 s each on 8 vCPUs (AMD EPYC, AMD EPYC 9755).", "relaxations with the treatment undone, on the learned potential PET-MAD-S (1.6): 20 s on 32 vCPUs (Intel Xeon Platinum 8488C).", "r²SCAN+rVV10 relaxations of the surfaces that products leave behind, in our DFT code, with other functionals' single points, 2 runs (79 to 102 atoms): 999 to 4,716 s each on 32 vCPUs (AMD EPYC, Intel Xeon 6975P-C).", "basin hopping on the learned potentials PET-MAD-XS and PET-MAD-S (1.6), 2 runs (104 atoms): 2,183 to 2,305 s each on 16 vCPUs (AMD EPYC).", "random changes to structures, with no calculation: 7 s on 4 vCPUs (AMD EPYC).", "relaxations with a learned potential, and not DFT, 3 runs (104 atoms): 3 to 26 s each on one shared H100.", "r²SCAN+rVV10 relaxations of a coverage's candidates in our DFT code, with other functionals' single points (104 atoms): 4,217 s on 32 vCPUs (AMD EPYC)."]}